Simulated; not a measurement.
{"formula": "SrRuO3", "space_group": "P6_3mc", "property": "magnetic ground state among collinear orders", "method": {"name": "r²SCAN", "program": "dft", "known_error": "On insulators without a U in our tests, it told rightly whether a magnet has a net moment or is an antiferromagnet in 124 of 135, missed measured ordered moments by 0.4 μB on average, and gave an order to 9 of 22 that really have none. Its competing phases and elements may have used one too. Put on one zero, their energies agreed within 0.13 meV per atom in nine of ten, but about one magnetic run in fifty ended in another state."}, "notes": ["The moments are spins alone, and a site's is that within a sphere whose radius is about 0.4 of its atom's shortest bond. That holds only a third to three quarters of a 4d or 5d ion's spin."], "caution": "Some of these results are doubtful; see the notes after them.", "structure": {"cell": {"a": 5.564, "c": 5.112}, "sites": [["Sr", "2b", "1/3", "2/3", 0], ["Ru", "2a", 0, 0, 0.1319], ["O", "6c", 0.1584, 0.8416, 0.3783]], "relaxed_in": "r²SCAN", "starting_structure": "a calculated one from the Alexandria database"}, "values": {"magnetic_order": "antiferromagnetic", "kind_of_order_is_decided_in_this_method": true, "net_moment_μB_per_formula_unit": 0.0, "site_moments_μB": {"Ru": [0.68, -0.68, 0.63, -0.63], "O": [0.13, -0.13, 0.0]}, "list_of_orders_from_another_structure_or_filling": [{"order": "spins opposed in none of the Ru–Ru pairs at 2.53 Å and 2/3 at 5.58 Å", "energy_meV_per_magnetic_atom": -4.1}, {"order": "parallel spins", "energy_meV_per_magnetic_atom": 0}, {"order": "spins opposed in half of the Ru–Ru pairs at 2.53 Å and 2/3 at 5.58 Å", "energy_meV_per_magnetic_atom": 17.4}, {"order": "the ground state's order (spins opposed in half of the Ru–Ru pairs at 2.53 Å and none at 5.58 Å)", "energy_meV_per_magnetic_atom": 18.5}, {"order": "spins opposed in all of the Ru–Ru pairs at 2.53 Å and none at 5.58 Å (0.4 μB on Ru)", "energy_meV_per_magnetic_atom": 80}]}, "measured": ["Measured on SrRuO3 (orthorhombic distorted perovskite (GdFeO3 type), Pnma): saturation moment per atom 0.28 μB (high-field magnetization).", "Measured on SrRuO3 (orthorhombic perovskite, Pnma): saturation moment per atom 0.28 μB."], "ground_state": {"method": "r²SCAN", "program": "dft", "energy_above_hull_meV_per_atom": 95}, "notes_on_the_results": {"notes": ["By their coarse meshes of k-points, the list's energies can be several meV off.", "The runs in the list of orders had another structure, spin state or filling of the orbitals than the ground state, so their energies don't measure the coupling of its spins.", "In a separate calculation of its elastic constants at 0 K, a strain lowered the structure's energy, so it came out mechanically unstable. These values are for it undistorted.", "The crystal lies 95 meV per atom above another structure of this formula, one from the Materials Project in space group Pnma.", "Spins are opposed in half of the Ru–Ru pairs at 2.56 Å. The spins form (001) layers 2.6 Å apart, two up and two down.", "This is the lowest state found from seven collinear starts. The list's distances and energies, per Ru, are from rougher runs with fewer k-points, on the structure to which parallel spins first relaxed. With the two compared states relaxed and with the full k-points, this state lies 25 meV per Ru below parallel spins. The order that is lowest in the list ends 40 meV per Ru above this one. It seems to lack the change of structure that this one has. So that difference may be no coupling of the spins, and the pattern of the opposed spins is in doubt. The list leaves out further states, from +82 up.", "Parallel spins gain 20 meV per Ru by a distortion that changes the crystal's symmetry, to which an opposed order led, and the comparison allows for that.", "In its magnetic order, a distortion shifts atoms by up to 0.07 Å, which is averaged out in the structure that is given.", "Without a U, the gap in r²SCAN of a compound with moments on an open d shell can be several times too narrow.", "The ground state leaves out spin–orbit coupling, which is strong on Ru, and can change or remove the moments, and with them the order and any gap."]}}